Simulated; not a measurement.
{"formula": "Ta5Ge3", "space_group": "I4/mcm", "property": "relaxed structure and ground state", "method": {"name": "BLYP", "program": "dft", "in_general": "The crystal is relaxed with density functional theory in a plane-wave PAW code, using BLYP, a GGA functional, with spin. DFT starts from a learned potential's guess (PET-MAD or PET-OMat) where that lies near the starting structure, and from the starting structure too where the guess goes far. A few collinear magnetic orders are tried wherever a moment survives, and the relaxation keeps the starting symmetry unless such an order lowers it. All this is at 0 K, for perfectly ordered crystals, without zero-point energy, spin–orbit coupling, a Hubbard U or long-range dispersion forces."}, "structure": {"cell": {"a": 6.752, "c": 12.261}, "sites": [["Ta", "4c", 0, 0, 0], ["Ta", "16l", 0.1585, 0.6585, 0.1559], ["Ge", "4a", 0, 0, 0.25], ["Ge", "8h", 0.3612, 0.8612, 0]], "relaxed_in": "BLYP", "starting_structure": "a calculated one from the Materials Project", "before_relaxation": {"space_group": "I4/mcm", "cell": {"a": 6.635, "c": 12.017}, "sites": [["Ta", "4c", 0, 0, 0], ["Ta", "16l", 0.1608, 0.6608, 0.1538], ["Ge", "4a", 0, 0, 0.25], ["Ge", "8h", 0.3641, 0.8641, 0]]}}, "values": {"volume_Å3_per_atom": 17.47, "density_g_per_cm3": 13.34, "formation_energy_eV_per_atom": -0.176, "band_gap_eV": 0.0, "magnetic_order": "none"}, "notes_on_the_results": {"notes": ["Relaxed Ta₅Ge₃: space group I4/mcm, 16 atoms in the primitive cell, 17.47 Å³ per atom, 13.34 g/cm³", "Neighbours: Ta1 has 6 Ge (4 at 2.61 and 2 at 3.07 Å) and 8 Ta at 3.18 Å. Ta2 has 5 Ge (1 at 2.72, 2 at 2.77 and 2 at 2.79 Å) and 10 Ta (6 at 2.89 to 3.18 and 4 at 3.59 Å). Ge1 has 10 Ta (8 at 2.79 and 2 at 3.07 Å). Ge2 has 8 Ta (2 at 2.61, 2 at 2.72 and 4 at 2.77 Å) and 1 Ge at 2.65 Å.", "Formation energy: −0.176 eV per atom, from bcc Ta (space group Im-3m) and Ge (space group Fd-3m).", "Magnetism: no moments. No lower state came from starting with parallel spins.", "Band gap (BLYP): none, so it is a metal. The density of states at the Fermi level, averaged over about 0.1 eV, is 0.45 per eV per atom."]}, "run_times": {"this_calculation": ["BLYP single point, 5 runs (16 atoms): from 10 s (147 k-points, spin-polarised, light settings) to 27 s (392 k-points) on 4 vCPUs (AMD EPYC), summing to 85 s.", "BLYP relaxation (16 atoms, 144 k-points, 6 steps): 31 s on 4 vCPUs (AMD EPYC).", "BLYP single point with band energies (16 atoms, 200 k-points, bands at 90 k-points): 15 s on 16 vCPUs (Intel Xeon).", "Together these used 12 vCPU-minutes."]}}